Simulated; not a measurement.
{"formula": "C2HCuN4O2", "space_group": "P2_12_12_1", "property": "orbital make-up of the electronic states", "method": {"name": "r²SCAN+rVV10, with Löwdin's projections of the states", "program": "our DFT code", "known_error": "In our tests on 61 crystals, our DFT code and VASP agreed within 0.05 eV on a centre and 1 point on a share nine times in ten, but another choice of orbitals often changes a share by 10 to 60% of itself, and typically moves a centre by 0.1 eV, or by 0.3 for an early metal's d and 0.7 for a metal's p."}, "notes": ["Our DFT code projects the states on free atoms' orbitals, made orthogonal by Löwdin's method, and our own script averages over energy, so counts and shares are approximate.", "A shell's centre is the mean energy of the middle 80% of its filled states, over all its element's atoms, and its marks are the means around their 10% and 90% points. Its count includes its share of the bonds, so a formally empty shell has one too.", "Energies are from the valence-band top, and states are counted down to −12 eV. A shell may have gaps between its marks, so its centre is a mean and needn't be a level. Weight in a distant band can pull a mark far out, and the centre too.", "The shares of the highest filled and the lowest empty state are means over any states that are degenerate with them. Those within 0.3 eV can differ, since a flatter band nearby can outweigh that state.", "The rest of the states lies in shells that aren't named, such as most elements' outer s, or in no orbital, as between the atoms. Most metals' empty p shells aren't projected on, so their neighbours' counts and shares take in part of that weight.", "The remaining notes are on the crystal's structure and ground state.", "r²SCAN+rVV10 puts Cu's and Ag's filled d levels too high, so such a compound's gap is typically 0.6 to 1.1 eV too narrow, and can close."], "caution": "Some of these results are doubtful; see the notes after them.", "values": {"filled_shells": {"Cu 3d": {"electrons_per_atom": 9.6, "centre_eV": -0.97, "lower_mark_eV": -3.2, "upper_mark_eV": -0.3}, "C 2p": {"electrons_per_atom": 2.1, "centre_eV": -6.28, "lower_mark_eV": -10.9, "upper_mark_eV": -2.1}, "O 2p": {"electrons_per_atom": 4.4, "centre_eV": -4.78, "lower_mark_eV": -9.7, "upper_mark_eV": -2.7}, "N 2p": {"electrons_per_atom": 3.0, "centre_eV": -6.53, "lower_mark_eV": -10.6, "upper_mark_eV": -2.7}, "H 1s": {"electrons_per_atom": 0.6, "centre_eV": -7.62, "lower_mark_eV": -11.5, "upper_mark_eV": -6.2}}, "shares_within_0.3_eV_of_the_valence_band_top_percent": {"Cu 3d": 72, "N 2p": 16, "C 2p": 3, "O 2p": 2, "the rest": 6}, "shares_within_0.3_eV_of_the_conduction_band_bottom_percent": {"N 2p": 46, "O 2p": 40, "Cu 3d": 8, "C 2p": 3, "the rest": 3}, "shares_of_the_highest_filled_state_percent": {"Cu 3d": 73, "N 2p": 18, "C 2p": 2, "the rest": 6}, "shares_of_the_lowest_empty_state_percent": {"N 2p": 44, "O 2p": 44, "Cu 3d": 6, "C 2p": 3, "the rest": 4}}, "structure": {"cell": {"a": 4.809, "b": 9.229, "c": 10.337}, "sites": [["Cu", "4a", 0.1647, 0.1456, 0.4148], ["C", "4a", 0.0488, 0.3941, 0.2431], ["C", "4a", 0.2192, 1.0009, 0.6661], ["O", "4a", 0.0461, 0.3109, 0.7733], ["O", "4a", 0.1356, 0.4173, 0.9581], ["N", "4a", 0.0003, 0.4042, 0.8572], ["N", "4a", -0.0126, 0.8286, 0.1423], ["N", "4a", 0.1308, 0.0022, 0.2757], ["N", "4a", 0.2004, 0.8968, 0.0826], ["H", "4a", 0.205, 0.3615, 0.1744]], "relaxed_in": "r²SCAN+rVV10", "starting_structure": "a measured one from the Crystallography Open Database"}, "ground_state": {"method": "r²SCAN+rVV10", "program": "our DFT code", "energy_above_hull_meV_per_atom": 504, "magnetic_order": "none"}, "notes_on_the_results": {"notes": ["What a shell has below the lowest energy that is counted, as in the 2s bands of N, O and F, is left out, so its count can be short. That limit may run through a band here, so the marks and centres of C 2p, N 2p and H 1s may depend on it.", "The remaining notes are on the crystal's structure and ground state.", "Its volume ends 5% smaller than in the measured structure from which it began."]}, "run_times": {"this_property": ["Our DFT code, r²SCAN+rVV10 single point with density of states (40 atoms, 72 k-points, 432-point k-mesh for the density of states): 2.3 min on 16 vCPUs (AMD EPYC)."]}}